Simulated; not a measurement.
{"formula": "NiV2Se4", "space_group": "P-3m1", "property": "orbital make-up of the electronic states", "method": {"name": "r²SCAN+rVV10, with Löwdin's projections of the states", "program": "our DFT code", "known_error": "In our tests on 61 crystals, our DFT code and VASP agreed within 0.05 eV on a centre and 1 point on a share nine times in ten, but another choice of orbitals often changes a share by 10 to 60% of itself, and typically moves a centre by 0.1 eV, or by 0.3 for an early metal's d and 0.7 for a metal's p."}, "notes": ["Our DFT code projects the states on free atoms' orbitals, made orthogonal by Löwdin's method, and our own script averages over energy, so counts and shares are approximate.", "A shell's centre is the mean energy of the middle 80% of its filled states, over all its element's atoms, and its marks are the means around their 10% and 90% points. Its count includes its share of the bonds, so a formally empty shell has one too.", "Energies are from the valence-band top, and states are counted down to −12 eV, or −17 for V 3d and Se 4p. A shell may have gaps between its marks, so its centre is a mean and needn't be a level. Weight in a distant band can pull a mark far out, and the centre too.", "The shares of the highest filled and the lowest empty state are means over any states that are degenerate with them. Those within 0.3 eV can differ, since a flatter band nearby can outweigh that state.", "The rest of the states lies in shells that aren't named, such as most elements' outer s, or in no orbital, as between the atoms. Most metals' empty p shells aren't projected on, so their neighbours' counts and shares take in part of that weight.", "These states are calculated without spin–orbit coupling, which would split Se 4p.", "The remaining notes are on the crystal's structure and ground state.", "r²SCAN's large moments can open a gap in a chalcogenide or pnictide of Fe, Co or Ni that is really a metal, as FeSe is, though a real gap may also be over twice as wide.", "r²SCAN+rVV10 can choose the wrong magnetic order, or give one to a crystal that really has none."], "caution": "The crystal's structure or ground state is in some doubt; see the notes after the results.", "values": {"filled_shells": {"Ni 3d": {"electrons_per_atom": 8.6, "centre_eV": -2.69, "lower_mark_eV": -4.8, "upper_mark_eV": -1.3}, "V 3d": {"electrons_per_atom": 3.7, "centre_eV": -2.01, "lower_mark_eV": -5.0, "upper_mark_eV": -0.4}, "Se 4p": {"electrons_per_atom": 4.6, "centre_eV": -3.51, "lower_mark_eV": -6.0, "upper_mark_eV": -1.2}}, "shares_within_0.3_eV_of_the_valence_band_top_percent": {"V 3d": 61, "Se 4p": 33, "Ni 3d": 5, "the rest": 1}, "shares_within_0.3_eV_of_the_conduction_band_bottom_percent": {"V 3d": 80, "Ni 3d": 9, "Se 4p": 8, "the rest": 4}, "shares_of_the_highest_filled_state_percent": {"Se 4p": 81, "Ni 3d": 18, "the rest": 1}, "shares_of_the_lowest_empty_state_percent": {"V 3d": 94, "Se 4p": 3, "the rest": 3}}, "structure": {"cell": {"a": 3.619, "c": 11.705}, "sites": [["Ni", "1a", 0, 0, 0], ["V", "2c", 0, 0, 0.256], ["Se", "2d", "1/3", "2/3", 0.1173], ["Se", "2d", "1/3", "2/3", 0.6291]], "relaxed_in": "r²SCAN+rVV10", "starting_structure": "a calculated one from the Materials Project"}, "ground_state": {"method": "r²SCAN+rVV10", "program": "our DFT code", "energy_above_hull_meV_per_atom": 69, "magnetic_order": "antiferromagnetic", "kind_of_order_is_decided_in_this_method": false}, "notes_on_the_results": {"notes": ["The remaining notes are on the crystal's structure and ground state.", "The crystal's relaxation began in space group C2/m with 7 atoms in the primitive cell, and ended within 0.03 Å of the higher symmetry of space group P-3m1.", "Another structure of this formula, a measured one (COD 4344328) in space group C2/m, lies 51 meV per atom below the crystal.", "The magnetic order is undecided, since the lowest states are too close to rank with confidence."]}, "run_times": {"this_property": ["Our DFT code, r²SCAN+rVV10 single point with density of states (14 atoms, 243 k-points, 972-point k-mesh for the density of states, spin-polarised): 2.0 min on 16 vCPUs (AMD EPYC)."]}}